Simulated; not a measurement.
{"formula": "ZnIn2Bi", "space_group": "R3m", "property": "orbital make-up of the electronic states", "method": {"name": "r²SCAN+rVV10, with Löwdin's projections of the states", "program": "our DFT code", "known_error": "In our tests on 61 crystals, our DFT code and VASP agreed within 0.05 eV on a centre and 1 point on a share nine times in ten, but another choice of orbitals often changes a share by 10 to 60% of itself, and typically moves a centre by 0.1 eV, or by 0.3 for an early metal's d and 0.7 for a metal's p."}, "notes": ["Our DFT code projects the states on free atoms' orbitals, made orthogonal by Löwdin's method, and our own script averages over energy, so counts and shares are approximate.", "A shell's centre is the mean energy of the middle 80% of its filled states, over all its element's atoms, and its marks are the means around their 10% and 90% points. Its count includes its share of the bonds, so a formally empty shell has one too.", "In our tests against measurement (in arXiv:1505.05245 and arXiv:2007.11150), r²SCAN put the d states of Zn and Cd 1.6 to 3.2 eV too high.", "Energies are from the Fermi level, and states are counted down to −17 eV. A shell may have gaps between its marks, so its centre is a mean and needn't be a level. Weight in a distant band can pull a mark far out, and the centre too.", "Densities of states are of both spins, and are converged to about 5%, except beside narrow peaks and in dips. Those at the Fermi level are averaged over about 0.1 eV, so beside a steep edge they take in its tail.", "The rest of the states lies in shells that aren't named, such as most elements' outer s, or in no orbital, as between the atoms. Most metals' empty p shells aren't projected on, so their neighbours' counts and shares take in part of that weight.", "These states are calculated without spin–orbit coupling, which would split Bi 6p and In 5p."], "structure": {"cell": {"a": 4.415, "c": 18.485}, "sites": [["Zn", "3a", 0, 0, 0], ["In", "3a", 0, 0, 0.399], ["In", "3a", 0, 0, 0.6017], ["Bi", "3a", 0, 0, 0.8382]], "relaxed_in": "r²SCAN+rVV10", "starting_structure": "a calculated one from the Alexandria database"}, "values": {"filled_shells": {"Zn 3d": {"electrons_per_atom": 10.0, "centre_eV": -7.71, "lower_mark_eV": -7.9, "upper_mark_eV": -7.6}, "In 5s": {"electrons_per_atom": 1.4, "centre_eV": -5.1, "lower_mark_eV": -8.5, "upper_mark_eV": -1.4}, "In 5p": {"electrons_per_atom": 2.0, "centre_eV": null, "lower_mark_eV": null, "upper_mark_eV": -0.7}, "Bi 6s": {"electrons_per_atom": 1.7, "centre_eV": -10.79, "lower_mark_eV": -12.0, "upper_mark_eV": -4.9}, "Bi 6p": {"electrons_per_atom": 3.2, "centre_eV": -2.75, "lower_mark_eV": -6.4, "upper_mark_eV": -0.6}}, "states_at_the_fermi_level_per_eV_per_atom": 0.38, "mean_states_per_eV_per_atom_in_ranges_from_the_fermi_level": {"−1.5 to 0 eV": 0.44, "−0.3 to 0 eV": 0.34, "0 to 0.3 eV": 0.42, "0 to 1.5 eV": 0.41}, "shares_at_the_fermi_level_percent": {"In 5p": 38, "Bi 6p": 29, "In 5s": 19, "Bi 6s": 2, "Zn 3d": 1, "the rest": 11}, "states_at_the_fermi_level_per_eV_per_atom_of_its_element": {"Zn 3d": 0.011, "In 5s": 0.14, "In 5p": 0.29, "Bi 6s": 0.029, "Bi 6p": 0.43}}, "ground_state": {"method": "r²SCAN+rVV10", "program": "our DFT code", "energy_above_hull_meV_per_atom": 94, "magnetic_order": "none"}, "notes_on_the_results": {"notes": ["Part of In 5p lies far down, among the s bands, which pull its lower mark down to −9.5 eV, and can pull its centre too, which comes out at −3.43 eV, so neither is given as a value.", "Within 1.5 eV of the Fermi level the density of states, per eV and atom and averaged over about 0.1 eV, is highest (0.53) at −1.30 eV. Within 1.5 eV of the Fermi level it is lowest (0.33) at −0.15 eV."]}, "run_times": {"this_property": ["Our DFT code, r²SCAN+rVV10 single point with density of states (4 atoms, 10×10×10 k-mesh, 18×18×18 k-mesh for the density of states): 34 s on 16 vCPUs (Intel Xeon)."]}}